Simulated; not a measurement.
{"material": "amorphous Mg₀.₇Al₀.₃O₁.₁₅ on GaSb", "family": "amorphous insulators on silicon, germanium and other cubic channels", "design": {"channel": "GaSb", "host": "Mg", "guest": "Al", "share": 0.3, "nitrogen": 0}, "what": "one cell of amorphous Mg₀.₇Al₀.₃O₁.₁₅", "formula": "Al18Mg42O69", "method": "Quenched from the melt with the learned potential PET-MAD, which also gave the vibrations, and relaxed with its cell in r²SCAN (our DFT code). The gap with vibrations is from one snapshot, so its difference from the gap at rest is noisy. A gap is at Γ. It passes over one filled level for every 20 anions, and up to as many empty ones that are spread over fewer than ten atoms. The optical permittivity is from r²SCAN in VASP.", "check_against_measurements": {"summary": "This method failed its check, against internal photoemission from one group on 12 channels and photoemission from seven groups on silicon. Between channels, a change in the insulator's conduction edge over the channel's valence edge was 0.68 eV off (root mean square), where 0.5 was allowed and predicting no change gives 0.70. A change of insulator was 0.69 eV off for electrons, against 0.64, and 0.87 for holes, against 0.92. Without silica, both were about twice as far off as predicting no change. Against internal photoemission, the conduction edges of insulators other than silica lay 0.5 eV too low on silicon, on average, and 0.5 eV too high on germanium. Barriers for holes were 0.7 eV too high on average, and Al₂O₃'s and HfO₂'s on silicon 0.9 to 2.3 eV too high. Nine of the alloy channels weren't compared, SiGe among them. The channel's gap, which the barrier for electrons subtracts, is unchecked, as are the density, the permittivity and the bonds.", "properties": {}}, "caveats": ["By our own rule, a cell is partly crystallised if its cations' strongest Bragg peak is over half a perfect crystal's. Glassy ones have 0.15 to 0.4 of it, and some lie between.", "The hybrid's gaps of these glasses can miss those of real films by about 2 eV either way. Silica's is 9.9 eV against a measured 8.9 (Afanas'ev and Stesmans, 2000)."], "quench_ps": 13.8, "partly_crystallised": false, "density_g_cm3": 2.968, "optical_permittivity_zz": 2.8, "gap_ev": {"r2scan": 3.37, "hse06": 4.359, "dielectric_dependent_pbe0": 6.098, "dielectric_dependent_pbe0_with_vibrations": 5.795}, "cations": {"Al": {"anions_around": 4.056, "median_bond_angstrom": 1.763}, "Mg": {"anions_around": 4.976, "median_bond_angstrom": 2.058}}, "largest_force_left_ev_angstrom": 0.04, "structure_from_learned_potential": {"lattice_angstrom": [[11.357, 0.0, 0.0], [0.0, 11.357, 0.0], [0.0, 0.0, 11.357]], "sites_fractional": [["O", 0.1109, 0.0991, 0.7676], ["Mg", 0.0589, 0.3818, 0.8442], ["O", 0.0187, 0.5378, 0.5599], ["Mg", 0.021, 0.119, 0.9652], ["O", 0.1647, 0.9419, 0.5143], ["O", 0.9307, 0.971, 0.9451], ["O", 0.8591, 0.1746, 0.6313], ["O", 0.8681, 0.4004, 0.2134], ["Al", 0.7159, 0.7244, 0.3765], ["Mg", 0.1088, 0.922, 0.671], ["O", 0.2539, 0.6932, 0.2136], ["O", 0.9375, 0.2406, 0.8619], ["O", 0.6789, 0.418, 0.3551], ["O", 0.6768, 0.8491, 0.0535], ["Mg", 0.6898, 0.6464, 0.6091], ["O", 0.2402, 0.8909, 0.7921], ["Mg", 0.4254, 0.3894, 0.208], ["O", 0.4694, 0.4375, 0.8452], ["Al", 0.8984, 0.8714, 0.8299], ["Mg", 0.5251, 0.1041, 0.8497], ["Al", 0.9286, 0.3156, 0.1006], ["Mg", 0.3147, 0.8654, 0.2517], ["Mg", 0.3161, 0.3299, 0.5143], ["Mg", 0.4074, 0.7457, 0.5449], ["Mg", 0.9475, 0.6347, 0.424], ["Al", 0.0999, 0.7195, 0.2451], ["O", 0.6019, 0.6635, 0.8948], ["Al", 0.1809, 0.4096, 0.062], ["Mg", 0.7851, 0.6452, 0.8859], ["Al", 0.2214, 0.0246, 0.8608], ["O", 0.33, 0.6472, 0.7717], ["O", 0.8764, 0.9924, 0.4286], ["O", 0.9604, 0.7282, 0.8577], ["O", 0.6797, 0.0464, 0.1721], ["Al", 0.0491, 0.3915, 0.5317], ["O", 0.34, 0.1218, 0.842], ["O", 0.4461, 0.9251, 0.5773], ["O", 0.0641, 0.3078, 0.6692], ["O", 0.1096, 0.1279, 0.3537], ["Al", 0.6276, 0.8182, 0.9086], ["Mg", 0.1214, 0.2943, 0.3003], ["O", 0.2597, 0.5347, 0.0153], ["O", 0.1032, 0.7393, 0.6534], ["O", 0.687, 0.9486, 0.6238], ["Mg", 0.5338, 0.6245, 0.0459], ["Mg", 0.9394, 0.5525, 0.1768], ["Mg", 0.1572, 0.7728, 0.4963], ["Mg", 0.1673, 0.7295, 0.8086], ["O", 0.5948, 0.6443, 0.4395], ["Mg", 0.0433, 0.6232, 0.968], ["O", 0.3094, 0.1493, 0.1435], ["O", 0.5226, 0.9087, 0.8312], ["O", 0.5814, 0.6627, 0.2042], ["O", 0.339, 0.0312, 0.3573], ["Mg", 0.4953, 0.9308, 0.4065], ["O", 0.4836, 0.3169, 0.5003], ["Mg", 0.2371, 0.5345, 0.347], ["O", 0.0375, 0.7745, 0.3776], ["O", 0.3046, 0.3905, 0.6793], ["Mg", 0.8012, 0.9946, 0.0594], ["Mg", 0.2063, 0.5719, 0.6398], ["O", 0.7021, 0.3568, 0.8677], ["Mg", 0.5031, 0.5943, 0.7643], ["Al", 0.5639, 0.3742, 0.9469], ["Mg", 0.3782, 0.8024, 0.8561], ["O", 0.8101, 0.5751, 0.7273], ["O", 0.8164, 0.6442, 0.2874], ["Mg", 0.0548, 0.8753, 0.0561], ["O", 0.5951, 0.4875, 0.6388], ["Al", 0.8156, 0.3471, 0.3481], ["O", 0.8014, 0.2345, 0.0554], ["O", 0.5447, 0.7299, 0.6606], ["O", 0.2407, 0.3833, 0.2011], ["O", 0.4621, 0.9547, 0.1937], ["O", 0.6599, 0.8622, 0.3225], ["O", 0.9455, 0.3291, 0.4344], ["O", 0.8029, 0.5974, 0.0546], ["O", 0.0056, 0.7047, 0.1203], ["Mg", 0.9739, 0.6288, 0.7032], ["O", 0.2112, 0.3249, 0.9304], ["O", 0.9409, 0.932, 0.6966], ["O", 0.5597, 0.4482, 0.0853], ["Mg", 0.7108, 0.103, 0.6852], ["Al", 0.6067, 0.908, 0.1791], ["Mg", 0.7275, 0.0328, 0.3467], ["O", 0.8062, 0.7297, 0.5066], ["Al", 0.2198, 0.0674, 0.4507], ["O", 0.2724, 0.6422, 0.4982], ["O", 0.5199, 0.2278, 0.9834], ["O", 0.2864, 0.1633, 0.5578], ["O", 0.4203, 0.5125, 0.333], ["Mg", 0.2965, 0.479, 0.8461], ["Mg", 0.554, 0.4727, 0.4632], ["Al", 0.485, 0.6543, 0.3224], ["O", 0.1771, 0.3857, 0.4409], ["Mg", 0.8313, 0.7535, 0.1387], ["O", 0.0678, 0.5673, 0.2962], ["Al", 0.5603, 0.8836, 0.6731], ["Al", 0.4173, 0.102, 0.24], ["Al", 0.9834, 0.1798, 0.7189], ["O", 0.0221, 0.4381, 0.0358], ["O", 0.7112, 0.1003, 0.8638], ["O", 0.4155, 0.7835, 0.37], ["Mg", 0.6325, 0.201, 0.1234], ["Al", 0.7817, 0.2284, 0.9028], ["Mg", 0.8382, 0.8949, 0.5636], ["O", 0.1072, 0.5427, 0.8075], ["Mg", 0.3386, 0.21, 0.9896], ["O", 0.1572, 0.0256, 0.9994], ["O", 0.1694, 0.7526, 0.9767], ["Mg", 0.907, 0.1556, 0.4604], ["Mg", 0.7328, 0.4296, 0.7189], ["O", 0.5499, 0.1801, 0.6946], ["Al", 0.2769, 0.6818, 0.0594], ["Mg", 0.9954, 0.9334, 0.3197], ["O", 0.5059, 0.2344, 0.2394], ["O", 0.4104, 0.7412, 0.0161], ["Mg", 0.4615, 0.1109, 0.5586], ["Mg", 0.2398, 0.2252, 0.7182], ["O", 0.7555, 0.8186, 0.8296], ["O", 0.7694, 0.2026, 0.3566], ["Mg", 0.6992, 0.5253, 0.1939], ["Mg", 0.5969, 0.2455, 0.3871], ["Mg", 0.1592, 0.0771, 0.1735], ["O", 0.9011, 0.9112, 0.1721], ["O", 0.0408, 0.214, 0.125], ["O", 0.1447, 0.9008, 0.2132], ["Mg", 0.4871, 0.3483, 0.6816], ["O", 0.5698, 0.0812, 0.4214]]}, "structure_after_r2scan": {"lattice_angstrom": [[11.161, 0.126, -0.009], [0.126, 11.391, -0.008], [-0.009, -0.008, 11.488]], "sites_fractional": [["O", 0.1138, 0.1012, 0.7544], ["Mg", 0.056, 0.3843, 0.8439], ["O", 0.9957, 0.5402, 0.555], ["Mg", 0.0353, 0.1268, 0.961], ["O", 0.1641, 0.9415, 0.5072], ["O", 0.9611, 0.9745, 0.9424], ["O", 0.8697, 0.1623, 0.621], ["O", 0.8577, 0.3973, 0.2128], ["Al", 0.6944, 0.7154, 0.3639], ["Mg", 0.1102, 0.9197, 0.663], ["O", 0.2504, 0.6917, 0.2141], ["O", 0.9379, 0.2428, 0.856], ["O", 0.6818, 0.4166, 0.368], ["O", 0.6463, 0.8213, 0.0677], ["Mg", 0.6851, 0.6504, 0.6068], ["O", 0.2394, 0.8918, 0.789], ["Mg", 0.4198, 0.3807, 0.2046], ["O", 0.4691, 0.4397, 0.8485], ["Al", 0.9124, 0.8739, 0.8343], ["Mg", 0.5302, 0.111, 0.8468], ["Al", 0.9215, 0.315, 0.0996], ["Mg", 0.305, 0.8759, 0.2484], ["Mg", 0.3186, 0.33, 0.5177], ["Mg", 0.422, 0.7435, 0.5373], ["Mg", 0.9352, 0.6357, 0.4205], ["Al", 0.0948, 0.6891, 0.2441], ["O", 0.6113, 0.6687, 0.8884], ["Al", 0.1716, 0.4031, 0.066], ["Mg", 0.794, 0.6551, 0.8923], ["Al", 0.2306, 0.0317, 0.8438], ["O", 0.3281, 0.6454, 0.7814], ["O", 0.8788, 0.9832, 0.4203], ["O", 0.972, 0.7279, 0.8588], ["O", 0.6835, 0.0394, 0.1563], ["Al", 0.044, 0.3981, 0.534], ["O", 0.348, 0.1298, 0.8242], ["O", 0.4475, 0.9271, 0.5735], ["O", 0.0619, 0.317, 0.67], ["O", 0.1027, 0.1414, 0.3641], ["Al", 0.6229, 0.8204, 0.9153], ["Mg", 0.1095, 0.3093, 0.3131], ["O", 0.2348, 0.5362, 0.0174], ["O", 0.1131, 0.7337, 0.6468], ["O", 0.6896, 0.9384, 0.6407], ["Mg", 0.5733, 0.6389, 0.0563], ["Mg", 0.9275, 0.5469, 0.1691], ["Mg", 0.1651, 0.7697, 0.4893], ["Mg", 0.1636, 0.7336, 0.8072], ["O", 0.5723, 0.6483, 0.4493], ["Mg", 0.0631, 0.6179, 0.9675], ["O", 0.3098, 0.1759, 0.1539], ["O", 0.5177, 0.909, 0.836], ["O", 0.5869, 0.6513, 0.229], ["O", 0.3366, 0.0393, 0.356], ["Mg", 0.4914, 0.9341, 0.4048], ["O", 0.4877, 0.3158, 0.5049], ["Mg", 0.2365, 0.5227, 0.35], ["O", 0.0444, 0.7653, 0.3673], ["O", 0.3078, 0.3938, 0.6799], ["Mg", 0.8027, 0.9822, 0.0337], ["Mg", 0.2259, 0.5748, 0.6451], ["O", 0.6997, 0.3572, 0.8678], ["Mg", 0.503, 0.5967, 0.7715], ["Al", 0.5605, 0.3743, 0.9522], ["Mg", 0.37, 0.798, 0.8719], ["O", 0.8092, 0.5902, 0.7326], ["O", 0.8138, 0.6405, 0.2857], ["Mg", 0.0548, 0.8684, 0.0609], ["O", 0.5955, 0.4907, 0.6419], ["Al", 0.8183, 0.3422, 0.3501], ["O", 0.7973, 0.2372, 0.0519], ["O", 0.5409, 0.7323, 0.6681], ["O", 0.2297, 0.3906, 0.2068], ["O", 0.4531, 0.9657, 0.1878], ["O", 0.6515, 0.8634, 0.3184], ["O", 0.9512, 0.3283, 0.431], ["O", 0.7835, 0.5972, 0.058], ["O", 0.0073, 0.6925, 0.1166], ["Mg", 0.9772, 0.6311, 0.6996], ["O", 0.2071, 0.3253, 0.9322], ["O", 0.9394, 0.9136, 0.6929], ["O", 0.5603, 0.4462, 0.0899], ["Mg", 0.7216, 0.0958, 0.6865], ["Al", 0.5989, 0.9132, 0.178], ["Mg", 0.7304, 0.0301, 0.3378], ["O", 0.7914, 0.7288, 0.4949], ["Al", 0.2172, 0.0715, 0.4517], ["O", 0.2854, 0.6361, 0.4971], ["O", 0.5181, 0.227, 0.9836], ["O", 0.2871, 0.1651, 0.5567], ["O", 0.4163, 0.504, 0.3299], ["Mg", 0.2933, 0.4781, 0.8516], ["Mg", 0.5496, 0.4727, 0.4683], ["Al", 0.466, 0.6504, 0.3249], ["O", 0.1776, 0.3921, 0.4505], ["Mg", 0.8182, 0.7485, 0.1404], ["O", 0.059, 0.5484, 0.2954], ["Al", 0.5529, 0.8848, 0.6787], ["Al", 0.4163, 0.111, 0.2427], ["Al", 0.9863, 0.1879, 0.7134], ["O", 0.0103, 0.4351, 0.0336], ["O", 0.7205, 0.0977, 0.8654], ["O", 0.4051, 0.7899, 0.3639], ["Mg", 0.6338, 0.1977, 0.1207], ["Al", 0.7824, 0.2295, 0.9016], ["Mg", 0.8342, 0.8893, 0.5562], ["O", 0.1082, 0.5406, 0.8047], ["Mg", 0.3248, 0.1929, 0.9874], ["O", 0.1925, 0.0608, 0.9873], ["O", 0.1824, 0.7603, 0.9767], ["Mg", 0.9247, 0.1451, 0.4493], ["Mg", 0.7324, 0.4459, 0.7322], ["O", 0.5607, 0.1795, 0.6926], ["Al", 0.2814, 0.6758, 0.0631], ["Mg", 0.9916, 0.9211, 0.3046], ["O", 0.5146, 0.2341, 0.2433], ["O", 0.4196, 0.7237, 0.0231], ["Mg", 0.4675, 0.1133, 0.5598], ["Mg", 0.2426, 0.2308, 0.7132], ["O", 0.7716, 0.8443, 0.8883], ["O", 0.777, 0.1975, 0.3503], ["Mg", 0.6937, 0.5075, 0.2067], ["Mg", 0.6022, 0.244, 0.3913], ["Mg", 0.161, 0.0949, 0.1743], ["O", 0.8947, 0.8989, 0.1577], ["O", 0.0399, 0.2167, 0.1199], ["O", 0.1414, 0.9267, 0.2026], ["Mg", 0.4932, 0.3488, 0.6856], ["O", 0.5747, 0.0795, 0.4214]]}, "run_times": ["r²SCAN and HSE06 on the channel's crystal in our DFT code (8 atoms): 64 s on 16 vCPUs (AMD EPYC).", "melt, quench and vibrations of the glass with PET-MAD, 6 runs (129 atoms): 3,215 to 3,412 s each on 4 vCPUs (AMD EPYC).", "r²SCAN relaxation of the glass in our DFT code, 6 runs (129 atoms): 93 to 545 s each on 16 vCPUs (AMD EPYC, Intel Xeon).", "levels of the glass in our DFT code, once with HSE06 and twice with dielectric-dependent PBE0, 6 runs (129 atoms): 276 to 616 s each on 16 vCPUs (AMD EPYC, Intel Xeon).", "melt and quench of the insulator on the channel with PET-MAD, 10 runs (300 atoms): 739 to 4,702 s each on 16 vCPUs (AMD EPYC, Intel Xeon).", "r²SCAN relaxation of the stack in our DFT code, 10 runs (300 atoms): 283 to 785 s each on 16 vCPUs (AMD EPYC, Intel Xeon)."]}